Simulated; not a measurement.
{"formula": "Ba2NiAuN", "space_group": "P4/mmm", "property": "band gap", "method": {"name": "HSE06, without phonons or spin–orbit coupling, but for the values that name the coupling", "program": "dft", "known_error": "In our tests HSE06 closed several narrow gaps, of up to 0.3 eV, and an optical one of 0.75 eV. A zero can also be false where the real crystal has a lower symmetry."}, "notes": ["The calculation keeps the crystal's symmetry, so it could miss a gap that needs orbitals or charges to order, or atoms to pair."], "structure": {"cell": {"a": 5.756, "c": 3.569}, "sites": [["Ba", "2e", 0, 0.5, 0.5], ["Ni", "1a", 0, 0, 0], ["Au", "1c", 0.5, 0.5, 0], ["N", "1b", 0, 0, 0.5]], "relaxed_in": "r²SCAN", "starting_structure": "a calculated one from the Alexandria database"}, "values": {"band_gap_eV": 0.0, "band_gap_with_spin_orbit_eV": 0.0}, "ground_state": {"method": "r²SCAN", "program": "dft", "energy_above_hull_meV_per_atom": 32, "band_gap_eV": 0.0, "band_gap_with_spin_orbit_eV": 0.0, "magnetic_order": "none"}, "notes_on_the_results": {"notes": ["When HSE06 is made self-consistent with spin–orbit coupling, there is still no gap."]}, "run_times": {"this_property": ["HSE06 single point with band energies (5 atoms, 128 k-points, bands at 3 k-points): 21 s on 16 vCPUs (Intel Xeon).", "HSE06 single point (5 atoms, 128 k-points): 32 s on 16 vCPUs (Intel Xeon).", "r²SCAN+SOC single point with band energies (5 atoms, 216 k-points, with a search for the band edges over many further k-points): 17 s on 16 vCPUs (Intel Xeon).", "HSE06+SOC single point (5 atoms, 128 k-points): 2.3 min on 16 vCPUs (Intel Xeon).", "Together these used 55 vCPU-minutes."]}}